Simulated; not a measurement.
{"formula": "K2MnV2O7", "space_group": "P-42_1m", "property": "surface energy and band edges", "of": {"face": "(0 0 1)", "termination": "2 K, with 2 O at 1.37 Å beneath it as cut"}, "method": {"name": "r²SCAN+U (U = 1.7 eV on Mn and 1 eV on V) on a slab, with HSE06 for the band edges that are marked so", "program": "dft", "known_error": "Magnets with a gap are untested, and on ten faces of other crystals ionisation energies were on average 0.8 eV too low in r²SCAN and 0.4 eV off in HSE06, and up to 1.7 and 1.1 too low. No slab in those tests had a U."}, "notes": ["The slab was started in the crystal's magnetic order, and no other was tried at the face.", "The moments are sizes, for each element's outermost atoms, however deep those lie. Each is within a sphere whose radius is about 0.4 of its atom's shortest bond, so a change in that bond at the face changes the value by that alone.", "The cut parts a slightly buckled plane of atoms, and a face that ends in the whole plane can have very different values.", "The cut breaks 21.6 K–O (2.75 to 3.11 Å) bonds per nm², for the two new faces together.", "With a U, the d or f electrons at a face may have several states, and no other was sought.", "The slab is bare and stoichiometric. A learned potential (PET-OMat) chose its cut and starting positions, from which r²SCAN+U relaxed it, with its middle held. A reconstruction may have been missed.", "The remaining notes are on the crystal's structure and ground state.", "In our tests on oxides of divalent Mn or Ni, the gap in r²SCAN with a U was mostly too narrow, by up to 1.8 eV.", "r²SCAN+U can choose the wrong magnetic order, or give one to a crystal that really has none."], "structure": {"cell": {"a": 8.607, "c": 5.527}, "sites": [["K", "4e", 0.1612, 0.6612, 0.4904], ["Mn", "2a", 0, 0, 0], ["V", "4e", 0.3597, 0.8597, 0.0566], ["O", "2c", 0, 0.5, 0.8401], ["O", "4e", 0.3549, 0.8549, 0.7582], ["O", "8f", 0.0877, 0.1852, 0.8215]], "relaxed_in": "r²SCAN+U (U = 1.7 eV on Mn and 1 eV on V)", "starting_structure": "a calculated one from the Materials Project", "slab": {"atoms": 72, "thickness_A": 16.6, "surface_cell": {"a": 8.61, "b": 8.61, "gamma": 90.0}}}, "values": {"surface_energy_J_per_m2": 0.35, "ionisation_energy_eV": 3.53, "electron_affinity_eV": 1.08, "ionisation_energy_hse06_eV": 4.14, "electron_affinity_hse06_eV": 0.66, "gap_at_face_eV": 2.45, "tensile_surface_stress_averaged_over_directions_N_per_m": -0.4, "outer_atoms_move_out_from_slab_middle_A": {"K": -0.37}, "moment_within_spheres_of_topmost_atoms_μB": {"Mn": 4.0}, "their_moment_within_spheres_in_the_crystal_μB": {"Mn": 4.01}}, "ground_state": {"method": "r²SCAN+U", "program": "dft", "energy_above_hull_meV_per_atom": 0, "magnetic_order": "antiferromagnetic"}, "run_times": {"this_property": ["The learned potential PET-OMat, first guess at the structure, which DFT may not use (24 atoms): 11 s on 4 vCPUs (Intel Xeon).", "The learned potential PET-OMat, screening and relaxations of candidate slabs, 4 runs: from 3.1 min (at most 96 atoms, 1 face) to 15 min (at most 96 atoms, 11 faces) on 16 vCPUs, summing to 26 min.", "r²SCAN+U relaxation in a fixed cell (48 atoms, 4 k-points, spin-polarised, cell with vacuum, 5 steps): 90 s on 4 vCPUs (AMD EPYC 9R45).", "r²SCAN+U single point, 3 runs (spin-polarised): from 50 s (48 atoms, 9 k-points, cell with vacuum) to 1.9 min (24 atoms, 36 k-points) on 4 vCPUs (Intel Xeon), summing to 4.1 min.", "r²SCAN+U relaxation in a fixed cell, 5 runs (spin-polarised, cell with vacuum): from 46 s (72 atoms, 4 k-points, 3 steps) to 4.6 min (120 atoms, 4 k-points, 8 steps) on 16 vCPUs (AMD EPYC), summing to 11 min.", "r²SCAN+U single point, 6 runs (spin-polarised, cell with vacuum): from 20 s (48 atoms, 4 k-points) to 2.4 min (120 atoms, 6 k-points) on 16 vCPUs (AMD EPYC), summing to 7.1 min.", "r²SCAN+U single point (24 atoms, 36 k-points, spin-polarised): 34 s on 4 vCPUs (AMD EPYC).", "r²SCAN+U single point with band energies, 3 runs (spin-polarised, cell with vacuum): from 89 s (72 atoms, 9 k-points, bands at 11 k-points) to 8.2 min (120 atoms, 6 k-points, bands at 17 k-points) on 16 vCPUs (AMD EPYC), summing to 14 min.", "r²SCAN+U single point with band energies (24 atoms, 16 k-points, bands at 1 k-point, spin-polarised): 19 s on 4 vCPUs (AMD EPYC).", "HSE06 single point (24 atoms, 16 k-points, spin-polarised): 38 s on 16 vCPUs (AMD EPYC).", "HSE06 single point (48 atoms, 4 k-points, spin-polarised, cell with vacuum): 1.9 min on 16 vCPUs (AMD EPYC).", "Together these used 17 vCPU-hours.", "These runs were for 3 cuts of its faces together."]}}